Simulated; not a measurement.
{"formula": "Ni5(PO4)4", "space_group": "P-1", "property": "dielectric response", "method": {"name": "r²SCAN+U (U = 2.4 eV on Ni) finite displacements for the vibrations and the Born charges, by forces and Berry phases, and HSE06 perturbation theory for the electronic permittivity, at 0 K, in its magnetic order", "program": "dft", "known_error": "In our tests of this method on magnetic insulators in which HSE06 gave a value, most of them with a U, the electronic permittivity was typically 5% from the measured one (12 crystals, whose mean errors reached 10%), and the static one typically 7% (15, many measured at room temperature, whose mean errors reached 21%)."}, "notes": ["Perturbation theory here doesn't take r²SCAN with spin, so the electronic permittivity is HSE06's, on the same structure.", "The indices and the reflectance, at normal incidence, hold well below the gap and above the vibrations, and the polarisability is by Clausius and Mossotti's relation. A single permittivity is a mean over directions, and the single index and the reflectance follow from the mean electronic permittivity. The principal indices are listed lowest first, and the birefringence is their spread.", "Tensors have x along a and y in the plane of a and b, and a Born tensor is that of the atom at its site's listed position, with a row for each direction of the field. An element's sites are numbered in the structure's order.", "The listed frequencies are harmonic, at Γ and transverse, with each degenerate set given once. Stability away from Γ wasn't calculated.", "The remaining notes are on the crystal's structure and ground state.", "In our tests on oxides of divalent Mn or Ni, the gap in r²SCAN with a U was mostly too narrow, by up to 1.8 eV.", "r²SCAN+U can choose the wrong magnetic order, or give one to a crystal that really has none."], "caution": "Some of these results are doubtful; see the notes after them.", "values": {"static_permittivity": null, "electronic_permittivity": 4.25, "ionic_permittivity": null, "refractive_index": 2.06, "principal_refractive_indices": [1.815, 2.102, 2.243], "birefringence": 0.428, "reflectance_below_the_gap": 0.12, "electronic_polarisability_Å3_per_formula_unit": 35.5, "static_permittivity_tensor": null, "electronic_permittivity_tensor": [[4.48, -0.31, 0.13], [-0.31, 3.57, -0.56], [0.13, -0.56, 4.7]], "born_charges_e": [{"site": "Ni1", "mean": 2.38, "tensor": [[1.7, -0.54, -0.44], [-0.06, 2.93, 0.11], [0.13, -1.21, 2.5]]}, {"site": "Ni2", "mean": 1.83, "tensor": [[1.9, 0.44, 0.16], [0.29, 1.81, 0.12], [0.26, 0.93, 1.78]]}, {"site": "Ni3", "mean": 2.19, "tensor": [[2.54, -0.34, 0.07], [-0.33, 2.49, -0.15], [-0.12, -0.81, 1.55]]}, {"site": "P1", "mean": 4.05, "tensor": [[1.91, 0.02, 1.14], [0.58, 3.7, -0.63], [-0.1, -1.11, 6.53]]}, {"site": "P2", "mean": 3.54, "tensor": [[4.72, 1.74, -2.68], [-0.41, 2.63, 0.85], [-0.17, 1.58, 3.26]]}, {"site": "O1", "mean": -1.91, "tensor": [[-0.75, -0.16, -0.33], [-0.18, -2.01, -0.56], [-0.45, -0.76, -2.98]]}, {"site": "O2", "mean": -1.25, "tensor": [[-0.95, 0, -0.51], [0.13, -0.77, 0.5], [-0.15, 0.42, -2.04]]}, {"site": "O3", "mean": -1.53, "tensor": [[-2.91, -0.85, 2.11], [0.2, -0.8, -0.26], [0.19, -0.04, -0.89]]}, {"site": "O4", "mean": -1.58, "tensor": [[-1.87, 0.23, 0.61], [0.83, -1.73, -0.05], [-0.23, 0.09, -1.13]]}, {"site": "O5", "mean": -2.02, "tensor": [[-0.87, 0.09, -0.4], [-0.48, -3.09, 0.74], [0.16, 1.53, -2.09]]}, {"site": "O6", "mean": -1.36, "tensor": [[-1.89, -0.79, -0.55], [-0.52, -1.0, 0.09], [-0.37, -0.49, -1.19]]}, {"site": "O7", "mean": -1.3, "tensor": [[-0.66, -0.04, -0.55], [-0.34, -0.96, 0.24], [0.43, 0.43, -2.27]]}, {"site": "O8", "mean": -1.85, "tensor": [[-2.03, -0.06, 1.17], [0.24, -1.74, -0.95], [0.48, -1.16, -1.79]]}], "infrared_active_frequencies_cm-1": [60, 125, 156, 177, 179, 189, 199, 222, 233, 242, 250, 258, 283, 306, 338, 343, 354, 388, 407, 442, 480, 495, 524, 545, 549, 581, 591, 611, 837, 902, 926, 955, 995, 1085, 1123, 1188], "permittivity_that_each_adds": null, "other_optical_frequencies_cm-1": [84, 111, 130, 149, 160, 173, 188, 211, 218, 223, 248, 260, 277, 288, 315, 342, 348, 377, 396, 435, 463, 501, 529, 540, 556, 594, 615, 620, 835, 901, 923, 951, 980, 1069, 1121, 1206], "highest_polar_longitudinal_frequency_cm-1": 1253}, "structure": {"cell": {"a": 4.949, "b": 7.874, "c": 8.023, "alpha": 110.94, "beta": 91.7, "gamma": 100.18}, "sites": [["Ni", "1a", 0, 0, 0], ["Ni", "2i", 0.1018, 0.2401, 0.7641], ["Ni", "2i", 0.3506, 0.5883, 0.3191], ["P", "2i", 0.1512, 0.2073, 0.4283], ["P", "2i", 0.3765, 0.7009, 0.9712], ["O", "2i", 0.0825, 0.0268, 0.2666], ["O", "2i", 0.088, 0.7552, 0.4477], ["O", "2i", 0.2177, 0.6704, 0.1267], ["O", "2i", 0.253, 0.8285, 0.9044], ["O", "2i", 0.2646, 0.37, 0.3798], ["O", "2i", 0.3107, 0.2192, 0.9625], ["O", "2i", 0.353, 0.1836, 0.5722], ["O", "2i", 0.3486, 0.5064, 0.8234]], "relaxed_in": "r²SCAN+U (U = 2.4 eV on Ni)", "starting_structure": "a calculated one from the Materials Project"}, "ground_state": {"method": "r²SCAN+U", "program": "dft", "energy_above_hull_meV_per_atom": 76, "magnetic_order": "antiferromagnetic"}, "notes_on_the_results": {"notes": ["Those differ slightly, which adds to the error of any difference between the runs, and can by itself fail a check.", "The static permittivity is too unsure to count as a result. A polar vibration, at 60 cm⁻¹, is too near zero to tell whether the crystal would distort, since for such a vibration a real frequency under 60 cm⁻¹ can't be told from an imaginary one. As calculated, the static permittivity would be principal values of 6.29, 7.85 and 18.6, with a mean of 10.9. The polar vibrations' mean frequency, weighted by what each adds and taken over inverse squares, is only roughly 84 cm⁻¹.", "The lowest optical vibration's kinetic energy is 68% O and 27% Ni, and the highest one's 64% O and 36% P.", "Where the gap without exact exchange is narrow or closed, as it is here, HSE06's electronic permittivity can be far off.", "The structure's symmetry forbids piezoelectricity.", "A comparison in PBEsol, with a U of 6.2 eV on Ni, on the crystal relaxed again, gave no result. In PBEsol+U the gap is only 0.08 eV, under our limit of 0.1 eV, below which the response to a field may not be converged. That relaxation, and any run in PBEsol with phonons or Berry phases, count in this record's times, but not in its values."]}, "run_times": {"this_property": ["r²SCAN+U finite-difference Γ-point phonons with their ground state (50 atoms, 80 k-points, spin-polarised): 3.4 h on 16 vCPUs (Intel Xeon).", "r²SCAN+U single point with Berry-phase polarisation, 76 runs (50 atoms, 100 k-points, spin-polarised): 84 s to 7.7 min each on 16 vCPUs, summing to 5.3 h.", "HSE06 single point (50 atoms, 18 k-points, spin-polarised): 97 min on 16 vCPUs (Intel Xeon).", "HSE06 DFPT permittivity and Born charges with their ground state (50 atoms, 18 k-points, further k-points of its own for the field's response, spin-polarised): 42 min on 32 vCPUs (Intel Xeon).", "PBEsol+U single point, 5 runs (50 atoms, spin-polarised): from 15 s (18 k-points) to 3.2 min (180 k-points) on 16 vCPUs (Intel Xeon), summing to 5.5 min.", "PBEsol+U search for the lowest filling of the orbitals (50 atoms, 8 k-points, spin-polarised, light settings): 2.0 min on 16 vCPUs (Intel Xeon).", "PBEsol+U single point (50 atoms, 18 k-points, spin-polarised): 9.2 min on 16 vCPUs (Intel Xeon).", "PBEsol+U relaxation (50 atoms, 36 k-points, spin-polarised, 8 steps): 33 s on 16 vCPUs (AMD EPYC).", "PBEsol+U single point with band energies, 2 runs (50 atoms, 180 k-points, spin-polarised): 1.9 min (bands at 14 k-points) and 6.0 min (bands at 196 k-points) on 16 vCPUs (Intel Xeon).", "Together these used 194 vCPU-hours."]}}